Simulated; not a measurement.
{"formula": "LaGaV2O8", "space_group": "P-3m1", "property": "Bader charges", "method": {"name": "r²SCAN, with Bader's analysis of the density", "program": "our DFT code", "known_error": "In our tests on over 100 crystals, our DFT code's and VASP's mean charges of an element differed by 0.01 e in the median, and by about 0.3 e at most, in perchlorates, where our DFT code's match a calculation with all the electrons."}, "notes": ["Sites are numbered by element in the order of the structure's list, and are given only where an element's atoms differ by 0.05 e or more.", "A Bader charge is not an oxidation state: in a salt it's usually smaller, and in an alloy it also counts how the atoms share the space.", "Our own script averages the atoms' charges, and gives any maximum of the density on a bond between two like atoms of a non-metal or metalloid to those atoms.", "The remaining notes are on the crystal's structure and ground state.", "In our tests on thirteen oxides of pentavalent V, the gap in r²SCAN was from 13% narrower than the measured one to 30% wider, and more often wider."], "structure": {"cell": {"a": 5.452, "c": 6.572}, "sites": [["La", "1a", 0, 0, 0], ["Ga", "1b", 0, 0, 0.5], ["V", "2d", "1/3", "2/3", 0.2375], ["O", "2d", "1/3", "2/3", 0.9859], ["O", "6i", 0.1583, 0.8417, 0.3096]], "relaxed_in": "r²SCAN", "starting_structure": "a calculated one from the Alexandria database"}, "values": {"mean_charges_e": {"La": 2.27, "Ga": 2.1, "V": 2.27, "O": -1.11}, "charges_of_unlike_sites_e": {"O1": -1.0, "O2": -1.15}, "mean_basin_volumes_Å3": {"La": 18.9, "Ga": 6.8, "V": 7.5, "O": 15.7}}, "ground_state": {"method": "r²SCAN", "program": "our DFT code", "energy_above_hull_meV_per_atom": 52, "magnetic_order": "none"}, "run_times": {"this_property": ["Our DFT code, r²SCAN single point with Bader charges (12 atoms, 288 k-points): 11 s on 4 vCPUs (AMD EPYC)."]}}